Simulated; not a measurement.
{"formula": "CrNiPt2", "space_group": "P4/mmm", "property": "orbital make-up of the electronic states", "method": {"name": "r²SCAN, with Löwdin's projections of the states", "program": "our DFT code", "known_error": "In our tests on 61 crystals, our DFT code and VASP agreed within 0.05 eV on a centre and 1 point on a share nine times in ten, but another choice of orbitals often changes a share by 10 to 60% of itself, and typically moves a centre by 0.1 eV, or by 0.3 for an early metal's d and 0.7 for a metal's p."}, "notes": ["Our DFT code projects the states on free atoms' orbitals, made orthogonal by Löwdin's method, and our own script averages over energy, so counts and shares are approximate.", "A shell's centre is the mean energy of the middle 80% of its filled states, over all its element's atoms, and its marks are the means around their 10% and 90% points. Its count includes its share of the bonds, so a formally empty shell has one too.", "Energies are from the Fermi level, and states are counted down to −12 eV, or −17 for Cr 3d. A shell may have gaps between its marks, so its centre is a mean and needn't be a level. Weight in a distant band can pull a mark far out, and the centre too.", "Densities of states are of both spins, and are converged to about 5%, except beside narrow peaks and in dips. Those at the Fermi level are averaged over about 0.1 eV, so beside a steep edge they take in its tail.", "The rest of the states lies in shells that aren't named, such as most elements' outer s, or in no orbital, as between the atoms. Most metals' empty p shells aren't projected on, so their neighbours' counts and shares take in part of that weight.", "These states are calculated without spin–orbit coupling, which would split Pt 5d.", "The remaining notes are on the crystal's structure and ground state.", "r²SCAN puts the magnetic metals Cr, Fe and Co too low in energy beside many of their compounds, so one that has been made can seem unstable, most of all where that element is among its competing phases.", "r²SCAN can give a metal moments that are too large, or that the real one lacks, and can choose the wrong order."], "values": {"filled_shells": {"Cr 3d": {"electrons_per_atom": 5.0, "centre_eV": -1.98, "lower_mark_eV": -5.2, "upper_mark_eV": -0.3}, "Ni 3d": {"electrons_per_atom": 8.8, "centre_eV": -1.81, "lower_mark_eV": -4.1, "upper_mark_eV": -0.6}, "Pt 5d": {"electrons_per_atom": 8.9, "centre_eV": -3.88, "lower_mark_eV": -5.9, "upper_mark_eV": -1.3}}, "states_at_the_fermi_level_per_eV_per_atom": 0.75, "mean_states_per_eV_per_atom_in_ranges_from_the_fermi_level": {"−1.5 to 0 eV": 1.47, "−0.3 to 0 eV": 0.98, "0 to 0.3 eV": 0.78, "0 to 1.5 eV": 0.5}, "shares_at_the_fermi_level_percent": {"Cr 3d": 32, "Pt 5d": 30, "Ni 3d": 29, "the rest": 10}, "states_at_the_fermi_level_per_eV_per_atom_of_its_element": {"Cr 3d": 0.94, "Ni 3d": 0.86, "Pt 5d": 0.45}}, "structure": {"cell": {"a": 3.845, "c": 3.696}, "sites": [["Cr", "1a", 0, 0, 0], ["Ni", "1c", 0.5, 0.5, 0], ["Pt", "2e", 0, 0.5, 0.5]], "relaxed_in": "r²SCAN", "starting_structure": "a calculated one from the Alexandria database"}, "ground_state": {"method": "r²SCAN", "program": "our DFT code", "energy_above_hull_meV_per_atom": 28, "magnetic_order": "ferromagnetic"}, "notes_on_the_results": {"notes": ["Within 1.5 eV of the Fermi level the density of states, per eV and atom and averaged over about 0.1 eV, is highest (1.85) at −1.10 eV. Within 1.5 eV of the Fermi level it is lowest (0.20) at +1.30 eV."]}, "run_times": {"this_property": ["Our DFT code, r²SCAN single point with density of states (4 atoms, 810 k-points, 5,202-point k-mesh for the density of states, spin-polarised): 54 s on 4 vCPUs (AMD EPYC)."]}}